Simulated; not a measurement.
{"formula": "LiB13C2", "space_group": "Imma", "property": "point defect", "of": {"defect": "P on C's site"}, "method": {"name": "HSE06 supercell at one k-point, with the atoms held where r²SCAN left them after a search in PBEsol, and corrected for its size", "program": "VASP 6.6.1, with our DFT code for the band gap and the permittivities, and pydefect 0.10.1 for the correction"}, "notes": ["Charges from +1 to −1 were calculated, in a supercell of 128 atoms whose images lie 9.8 Å apart. There, at one mean-value k-point, away from Γ, VASP relaxed twelve defect structures with PBEsol, and then, with r²SCAN, the best at each charge that the defect held. A relaxation stops, often at its first step in the second functional, once it is predicted to gain under 4 meV more in the first or 8 meV in the second, and that gain is counted. One that runs out of steps may have up to 50 meV left. The size correction (after Kumagai and Oba) uses a static permittivity of 9.3 to 19.3 by axis.", "Only the nearest neighbours are listed, so longer bonds may be left out.", "The remaining notes are on the crystal's structure and ground state.", "The gap in r²SCAN is typically 20 to 30% too narrow, by our tests."], "caution": "Some of these results are doubtful; see the notes after them.", "structure": {"cell": {"a": 5.664, "b": 10.81, "c": 8.028}, "sites": [["Li", "4e", 0, 0.25, 0.1962], ["B", "4e", 0, 0.25, 0.8641], ["B", "8h", 0, 0.0738, 0.6772], ["B", "8h", 0, 0.1667, 0.4878], ["B", "16j", 0.1604, 0.0689, 0.3408], ["B", "16j", 0.2469, 0.0717, 0.9485], ["C", "8h", 0, 0.1193, 0.8704]], "relaxed_in": "r²SCAN", "starting_structure": "a calculated one from the Materials Project"}, "values": {"host_band_gap_eV": 3.39, "stable_charges": [1, 0, -1], "transition_levels": [{"charges": "+1/0", "above_valence_band_eV": 1.36, "below_conduction_band_eV": 2.03}, {"charges": "0/-1", "above_valence_band_eV": 1.55, "below_conduction_band_eV": 1.85}]}, "ground_state": {"method": "r²SCAN", "program": "our DFT code", "energy_above_hull_meV_per_atom": 0, "magnetic_order": "none"}, "notes_on_the_results": {"notes": ["VASP then ran HSE06 on four of the defect's structures and on the perfect cell, with the atoms held. Those are the states that were stable in r²SCAN or might become so, and the hybrid hasn't tested any other charge. The valence-band top is the perfect cell's highest level, moved by r²SCAN's step from its k-point to the true top, and the gap of 3.4 eV is HSE06's by our DFT code.", "As the Fermi level rises through the gap, the defect's charge goes from +1 to 0, then −1. (+1/0) lies 1.36 eV above the valence-band top and 2.03 eV below the conduction-band bottom. (0/−1) lies 1.55 eV above the valence-band top and 1.85 eV below the conduction-band bottom.", "Counting from the valence-band top, the study from r²SCAN's energies, in the same gap, has (+1/0) at 1.46 eV; (0/−1) at 1.69 eV.", "At a charge of +1, it has 4 B at 1.79 to 1.87 Å, where C had 4 B at 1.41 to 1.63 Å, and one B atom has moved 0.8 Å away from the defect's site. At a charge of 0, with one unpaired electron and 52% of the atoms' spin on one C and one P, it has 4 B at 1.83 to 1.88 Å, where C had 4 B at 1.41 to 1.63 Å, and one B atom has moved 1.0 Å away from the defect's site. At a charge of −1, it has 4 B at 1.80 to 1.83 Å, where C had 4 B at 1.41 to 1.63 Å, and one Li atom has moved 1.0 Å off its site.", "The charge 0 is stable by only 0.09 eV, which is within this method's error, so it may not be stable at all. HSE06 often makes so wide a gap too narrow, by a few tenths of an eV or, in the widest, by over 2 eV, so levels may lie further from one edge or both than is given, and one just inside the true gap may be missed."], "on_the_method": {"known_error": "Twenty donors' levels were 0.13 eV from measured ones on average, but the eight deeper than 0.1 eV were 0.3 off and the worst 1.2."}}, "run_times": {"this_property": ["Our DFT code, r²SCAN single point (32 atoms, 45 k-points): 7 s on 4 vCPUs (Intel Xeon).", "Our DFT code, HSE06 single point with band energies (32 atoms, 45 k-points, bands at 4 k-points): 1.7 min on 16 vCPUs (AMD EPYC).", "Our DFT code, r²SCAN single point with band energies (32 atoms, 75 k-points, bands at 4 k-points): 9 s on 4 vCPUs (Intel Xeon).", "Our DFT code, r²SCAN DFPT Γ-point phonons, permittivity and Born charges with their ground state (32 atoms, 45 k-points, further k-points of its own for the field's response): 51 s on 16 vCPUs (AMD EPYC).", "Our DFT code, r²SCAN DFPT Γ-point phonons with their ground state (32 atoms, 160 k-points): 94 s on 16 vCPUs (AMD EPYC).", "pydefect, finite-size charge corrections, 37 runs: 2 to 8 s each on 4 vCPUs, summing to 2.4 min.", "Its runs, timed or not, include those on the perfect crystal, and the semilocal search for the defect's structures."]}}